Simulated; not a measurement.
{"property": "hyperfine couplings of a paramagnetic defect, as ESR and ENDOR would see them", "host": "monoclinic ZrO₂", "formula": "ZrO2", "defect": "Pd on a site of Zr", "symbol": "Pd_Zr", "charge": -1, "spin_S": "1/2", "method": "Every coupling is calculated by DFT, and not measured, in the plane-wave PAW program VASP 6.6.1 (a patched build), with the tensors as in Szász, Hornos, Marsman and Gali (Phys. Rev. B 88, 075202). Each is under its method's name: the screened hybrid HSE06; DD-PBE0, an unscreened hybrid with a share of 1/ε∞ = 0.206 of exact exchange (with ε∞ from r²SCAN in our DFT code); the meta-GGA r²SCAN; or the GGA PBEsol. With less exact exchange a trapped carrier tends to spread further. The cell has 144 sites, on r²SCAN's lattice from our DFT code, with the Γ point alone, a cutoff of 400 eV and the PAW files O, Pd_sv_GW and Zr_sv_GW. The starting structure and the spin came from an earlier search over sites, shapes and spins, in r²SCAN and HSE06 in our DFT code. HSE06 relaxed it at that spin, aiming at forces under 0.05 eV/Å. Each method was then made self-consistent at that one structure and spin, from HSE06's orbitals. The contact term includes VASP's perturbative term for the core's polarisation at O and Pd, which VASP finds with a GGA's potential in every method. It leaves out the frozen core's polarisation at Zr. No quadrupole coupling is given for Pd, as the field gradient there depends too much on the PAW file or on spin–orbit coupling. The calculation is scalar-relativistic, with no spin–orbit coupling, and so has no g shift and no orbital term. It has no vibrations either. Nuclear spins, moments and abundances are from EasySpin's table, after Stone (IAEA INDC(NDS)-0658 and 0650).", "lab_check": "For transition-metal guests' own nuclei, the method missed its check against 28 measured couplings: HSE06's median error in a coupling's size was 39%, with 8 within 30%. DD-PBE0's was 39%, r²SCAN's 51% and PBEsol's 48%. Even the 16 d³ and d⁵ ions of V to Fe, which have little orbital moment, were all too small in size in HSE06, by 30 to 57%. The 5 d⁷ and d⁸ ions of Co, Ni and Cu, whose orbital term is left out, were all too large, by 15 to 216%. For nuclei other than transition-metal guests' own, the method passed its check against 73 measured couplings of 45 centres: HSE06's median error in a coupling's size was 7%, with 65 within 30%. DD-PBE0's was 7%, r²SCAN's 10% and PBEsol's 19%. HSE06's median error in 16 measured quadrupole couplings' sizes was 8%, and 58 of 71 centres had the point group of their source's model. Signs weren't checked, and many of the measured values were read from abstracts or from others' tables. Another 8 measured centres have no finished calculation.", "known_error": "In tests in HSE06 on a few centres, the largest coupling of the atom with the most spin changed by up to 7% in a cell twice as large (5 centres, in SiC, AlN, Si₃N₄ and HfO₂), by up to 3% with a higher cutoff and finer grids (9 centres), and by under 1% when relaxed further (10). In the first two of those tests, weaker couplings changed by up to 11% and 6%. All of those were at the Γ point. For five more centres in smaller cells of InGaZnO₄, In₂O₃ and ZnO, three of them at a mean-value point, the higher cutoff and finer grids changed none by over 4%. In narrower gaps the spin reaches further, and the errors are larger: for Se⁺ in Si, in PBEsol, 512 sites on a mesh changed the nearest Si's coupling by about 20%, and a weaker one by over a factor of two. Each PAW file was tested on a few small radicals or free ions, against all-electron X2C in PySCF in the same functional, with the coupling's operator by our own code. Each isotope below has VASP's error in a for the worst test with s-like spin, and for the worst with pure p or d spin, whose a comes from polarisation alone, where there was such a test. Those errors are percentages of the all-electron HSE06 value, and a positive one lies on the side away from zero. With p or d spin, much of r²SCAN's and PBEsol's difference from HSE06 in a is this error in the core's treatment, so b and the atoms' spins compare the functionals more fairly. The field gradients weren't tested in that way. Quadrupole couplings of B, Zn, Ga, Ge and In may be somewhat off. Searching 47 defects again, with three times the random moves, found a state that was over 0.1 eV lower at 5 of their 154 stable charges (3%), all in oxides.", "definitions": "Couplings are for H = S·A·I, with the state's whole spin S, and include the sign of the isotope's magnetic moment. The isotropic part a is the contact term. The axial part b is half of the dipolar principal value of largest size, so an axial tensor has a + 2b along its axis and a − b across it. At g = 2, 28.0 MHz splits a line by 1 mT. Vzz is the electric field gradient's principal value of largest size, and η is |Vxx − Vyy|/|Vzz|. In the methods other than HSE06, b and Vzz are from the principal values whose axes lie nearest to HSE06's. An atom's spin is the net spin, in electrons, of all the space that is nearer to it than to any other atom, so a vacancy's is shared among its neighbours. The parts by angular momentum are those within its PAW sphere, which misses much of a diffuse orbital and can take in some of a neighbour's. Places are in Å from the defect's middle. They and the axes are in the Cartesian frame of the primitive cell below. A small v is a vacancy.", "notes": ["Spin lies in the d shell of Pd. Except in high-spin d⁵ and octahedral d³, the missing orbital term can change its couplings by up to a factor of three, or even their sign.", "A small a of Zr is rough, and wasn't used in finding the point group. The couplings were calculated with VASP's fine grid doubled. "], "structure_in_HSE06": {"in_words": "One Pd lies 0.31 Å from a 7-fold site of Zr, with 6 O at 1.97 to 2.25 Å.", "atoms_as_element_x_y_z_spin": ["Pd 0.00 0.00 0.00 0.67", "O -0.72 -0.83 -1.63 0.02", "O -1.70 0.99 -0.05 0.02", "O 1.63 -1.20 -0.68 0.01", "O 0.78 1.25 1.62 0.01", "O -1.09 -1.67 1.02 0.12", "O 1.28 1.54 -1.04 0.10", "O 1.37 -1.37 2.10 0.00"]}, "spin_on_all_atoms_by_element": {"HSE06": {"O": 0.31, "Pd": 0.67, "Zr": 0.02}, "DD-PBE0": {"O": 0.32, "Pd": 0.65, "Zr": 0.03}, "r²SCAN": {"O": 0.32, "Pd": 0.65, "Zr": 0.03}, "PBEsol": {"O": 0.38, "Pd": 0.58, "Zr": 0.04}}, "isotopes": {"¹⁰⁵Pd": {"I": "5/2", "γ/2π_MHz/T": -1.959, "Q_barn": 0.66, "natural_abundance_percent": 22.33, "tests_on_radicals": {"with pure d spin": {"all_electron_a_in_HSE06_MHz": 134, "VASP's_error_percent": {"HSE06": 2, "r²SCAN": 11, "PBEsol": 0}}}}, "¹⁷O": {"I": "5/2", "γ/2π_MHz/T": -5.774, "Q_barn": -0.0256, "natural_abundance_percent": 0.038, "tests_on_radicals": {"with s-like spin": {"all_electron_a_in_HSE06_MHz": -275, "VASP's_error_percent": {"HSE06": 3, "r²SCAN": 15, "PBEsol": 6}}, "with pure p spin": {"all_electron_a_in_HSE06_MHz": -58.8, "VASP's_error_percent": {"HSE06": 5, "r²SCAN": 69, "PBEsol": 19}}, "VASP's_error_in_b_in_HSE06_percent": 2}}, "⁹¹Zr": {"I": "5/2", "γ/2π_MHz/T": -3.975, "Q_barn": -0.176, "natural_abundance_percent": 11.22, "tests_on_radicals": {"with pure d spin": {"all_electron_a_in_HSE06_MHz": 241, "VASP's_error_percent": {"HSE06": 16, "r²SCAN": 58}}, "with s-like spin": {"all_electron_a_in_HSE06_MHz": -255, "VASP's_error_percent": {"HSE06": -12, "r²SCAN": -9, "PBEsol": -10}}, "VASP's_error_in_b_in_HSE06_percent": 0}}}, "about_the_shells": "No symmetry was imposed on the runs. The approximate point group has those of the crystal's operations that keep the nearby atoms within 0.07 Å (0.2 Å in a flexible network, if its bonds match), and the main spins and their couplings within 15%, in HSE06 or on a mesh if one was run. Spins and tensors are averaged over it, since the supercell and its k-point often have less symmetry than the defect. Where they split like nuclei by more than that, the group found is too low. A shell is the nuclei of one element that lie about as far from the defect's middle and whose principal values match within about 5% of the largest, by symmetry or by chance. Its values are their mean, and its place, neighbours and axis are those of one of them. Only the defect's own atoms, those with the most spin and the most strongly coupled are given, and none that lies nearly as close to the defect's image in the next cell. The values are for one frozen structure, whose spin can be gathered on fewer atoms than ESR finds. A real centre that hops or tunnels between like distortions shows their average, and one on another of the host's sites may differ.", "approximate_point_group": "C1", "shells": [{"nucleus": "¹⁰⁵Pd", "count": 1, "role": "the defect's own and the one with the most spin in HSE06", "place_Å": "0.00 0.00 0.00", "neighbours": "6 O at 1.97 to 2.25 Å", "spin_on_each_atom": {"HSE06": 0.665, "DD-PBE0": 0.653, "r²SCAN": 0.648, "PBEsol": 0.576}, "spin_in_its_sphere_in_HSE06": {"s": 0.002, "p": -0.001, "d": 0.656}, "isotropic_a_MHz": {"HSE06": 58.5, "DD-PBE0": 54.8, "r²SCAN": 69.9, "PBEsol": 20.7}, "core's_part_of_a_in_HSE06_MHz": 24.4, "axial_b_MHz": {"HSE06": -37.8, "DD-PBE0": -37.3, "r²SCAN": -33.9, "PBEsol": -34.1}, "principal_values_in_HSE06_MHz": [102, 91.0, -17.1], "axis_of_b_in_HSE06": "0.46 0.71 -0.52"}, {"nucleus": "¹⁷O", "count": 1, "place_Å": "-1.09 -1.67 1.02", "from_the_nearest_atom_with_the_most_spin_Å": 2.24, "neighbours": "2 Zr at 2.00 to 2.08 Å and 1 Pd at 2.24 Å", "spin_on_each_atom": {"HSE06": 0.124, "DD-PBE0": 0.127, "r²SCAN": 0.13, "PBEsol": 0.138}, "spin_in_its_sphere_in_HSE06": {"s": 0.011, "p": 0.104}, "isotropic_a_MHz": {"HSE06": -88.7, "DD-PBE0": -87.2, "r²SCAN": -92.2, "PBEsol": -81.2}, "core's_part_of_a_in_HSE06_MHz": 15.9, "axial_b_MHz": {"HSE06": -19.7, "DD-PBE0": -19.9, "r²SCAN": -20.2, "PBEsol": -20.4}, "principal_values_in_HSE06_MHz": [-128, -69.4, -68.6], "axis_of_b_in_HSE06": "0.46 0.76 -0.47", "quadrupole_coupling_eQVzz/h_MHz": {"HSE06": -2.97, "DD-PBE0": -3.0, "r²SCAN": -2.95, "PBEsol": -3.26}, "η_in_HSE06": 0.23}, {"nucleus": "¹⁷O", "count": 1, "place_Å": "1.28 1.54 -1.04", "from_the_nearest_atom_with_the_most_spin_Å": 2.25, "neighbours": "3 Zr at 2.09 to 2.20 Å and 1 Pd at 2.25 Å", "spin_on_each_atom": {"HSE06": 0.103, "DD-PBE0": 0.105, "r²SCAN": 0.107, "PBEsol": 0.113}, "spin_in_its_sphere_in_HSE06": {"s": 0.009, "p": 0.081}, "isotropic_a_MHz": {"HSE06": -73.1, "DD-PBE0": -72.1, "r²SCAN": -76.4, "PBEsol": -67.8}, "core's_part_of_a_in_HSE06_MHz": 12.8, "axial_b_MHz": {"HSE06": -16.2, "DD-PBE0": -16.3, "r²SCAN": -16.4, "PBEsol": -16.4}, "principal_values_in_HSE06_MHz": [-106, -56.9, -56.9], "axis_of_b_in_HSE06": "0.60 0.68 -0.42", "quadrupole_coupling_eQVzz/h_MHz": {"HSE06": -2.17, "DD-PBE0": -2.22, "r²SCAN": -2.3, "PBEsol": -2.54}, "η_in_HSE06": 0.19}, {"nucleus": "¹⁷O", "count": 1, "place_Å": "-1.70 0.99 -0.05", "from_the_nearest_atom_with_the_most_spin_Å": 1.97, "neighbours": "1 Pd at 1.97 Å and 2 Zr at 2.03 to 2.13 Å", "spin_on_each_atom": {"HSE06": 0.017, "DD-PBE0": 0.018, "r²SCAN": 0.015, "PBEsol": 0.022}, "spin_in_its_sphere_in_HSE06": {"s": 0.002, "p": 0.013}, "isotropic_a_MHz": {"HSE06": -13.3, "DD-PBE0": -13.0, "r²SCAN": -14.0, "PBEsol": -11.4}, "core's_part_of_a_in_HSE06_MHz": 2.14, "axial_b_MHz": {"HSE06": -3.49, "DD-PBE0": -3.57, "r²SCAN": -3.21, "PBEsol": -3.88}, "principal_values_in_HSE06_MHz": [-20.3, -9.97, -9.61], "axis_of_b_in_HSE06": "0.90 -0.35 0.28", "quadrupole_coupling_eQVzz/h_MHz": {"HSE06": -5.93, "DD-PBE0": -5.88, "r²SCAN": -5.74, "PBEsol": -5.63}, "η_in_HSE06": 0.18}, {"nucleus": "¹⁷O", "count": 1, "place_Å": "0.78 1.25 1.62", "from_the_nearest_atom_with_the_most_spin_Å": 2.19, "neighbours": "3 Zr at 2.15 to 2.36 Å and 1 Pd at 2.19 Å", "spin_on_each_atom": {"HSE06": 0.013, "DD-PBE0": 0.013, "r²SCAN": 0.011, "PBEsol": 0.017}, "spin_in_its_sphere_in_HSE06": {"s": 0.001, "p": 0.01}, "isotropic_a_MHz": {"HSE06": -12.4, "DD-PBE0": -12.3, "r²SCAN": -12.8, "PBEsol": -12.1}, "core's_part_of_a_in_HSE06_MHz": 1.59, "axial_b_MHz": {"HSE06": -2.72, "DD-PBE0": -2.79, "r²SCAN": -2.47, "PBEsol": -3.1}, "principal_values_in_HSE06_MHz": [-17.8, -9.72, -9.6], "axis_of_b_in_HSE06": "0.36 0.68 0.63", "quadrupole_coupling_eQVzz/h_MHz": {"HSE06": -3.39, "DD-PBE0": -3.4, "r²SCAN": -3.39, "PBEsol": -3.5}, "η_in_HSE06": 0.19}, {"nucleus": "¹⁷O", "count": 1, "place_Å": "-0.72 -0.83 -1.63", "from_the_nearest_atom_with_the_most_spin_Å": 1.97, "neighbours": "1 Pd at 1.97 Å and 2 Zr at 2.06 to 2.09 Å", "spin_on_each_atom": {"HSE06": 0.017, "DD-PBE0": 0.018, "r²SCAN": 0.015, "PBEsol": 0.024}, "spin_in_its_sphere_in_HSE06": {"s": 0.001, "p": 0.013}, "isotropic_a_MHz": {"HSE06": -9.79, "DD-PBE0": -9.6, "r²SCAN": -11.0, "PBEsol": -8.04}, "core's_part_of_a_in_HSE06_MHz": 2.23, "axial_b_MHz": {"HSE06": -3.69, "DD-PBE0": -3.81, "r²SCAN": -3.3, "PBEsol": -4.33}, "principal_values_in_HSE06_MHz": [-17.2, -6.23, -5.98], "axis_of_b_in_HSE06": "0.43 0.24 0.87", "quadrupole_coupling_eQVzz/h_MHz": {"HSE06": -6.56, "DD-PBE0": -6.51, "r²SCAN": -6.32, "PBEsol": -6.2}, "η_in_HSE06": 0.36}, {"nucleus": "¹⁷O", "count": 1, "place_Å": "1.63 -1.20 -0.68", "from_the_nearest_atom_with_the_most_spin_Å": 2.14, "neighbours": "1 Pd at 2.14 Å and 3 Zr at 2.16 to 2.27 Å", "spin_on_each_atom": {"HSE06": 0.014, "DD-PBE0": 0.015, "r²SCAN": 0.013, "PBEsol": 0.02}, "spin_in_its_sphere_in_HSE06": {"s": 0.001, "p": 0.011}, "isotropic_a_MHz": {"HSE06": -9.77, "DD-PBE0": -9.69, "r²SCAN": -10.4, "PBEsol": -9.07}, "core's_part_of_a_in_HSE06_MHz": 1.88, "axial_b_MHz": {"HSE06": -3.16, "DD-PBE0": -3.24, "r²SCAN": -2.95, "PBEsol": -3.6}, "principal_values_in_HSE06_MHz": [-16.1, -6.72, -6.5], "axis_of_b_in_HSE06": "-0.59 0.60 0.54", "quadrupole_coupling_eQVzz/h_MHz": {"HSE06": -3.54, "DD-PBE0": -3.56, "r²SCAN": -3.63, "PBEsol": -3.65}, "η_in_HSE06": 0.15}, {"nucleus": "⁹¹Zr", "count": 1, "place_Å": "-2.76 -2.72 0.70", "from_the_nearest_atom_with_the_most_spin_Å": 3.94, "neighbours": "7 O at 2.00 to 2.32 Å", "spin_on_each_atom": {"HSE06": 0.009, "DD-PBE0": 0.01, "r²SCAN": 0.012, "PBEsol": 0.015}, "spin_in_its_sphere_in_HSE06": {"s": 0.001, "p": 0.001, "d": 0.008}, "isotropic_a_MHz": {"HSE06": -5.9, "DD-PBE0": -5.29, "r²SCAN": -4.71, "PBEsol": -5.04}, "axial_b_MHz": {"HSE06": -1.34, "DD-PBE0": -1.37, "r²SCAN": -1.39, "PBEsol": -1.62}, "principal_values_in_HSE06_MHz": [-8.57, -4.97, -4.15], "axis_of_b_in_HSE06": "0.83 0.41 0.37", "quadrupole_coupling_eQVzz/h_MHz": {"HSE06": -31.8, "DD-PBE0": -31.6, "r²SCAN": -31.1, "PBEsol": -30.9}, "η_in_HSE06": 0.36}], "agreement_between_methods": {"about": "Each is against HSE06. The overlap is 1 − Σ|s − s′|/Σ(|s| + |s′|) over all atoms, and is 1 where their spins are the same. The counts and the mean are over the shells above that have a principal value of 5 MHz or more in HSE06, and the mean is of the changes' sizes, in the principal value whose axis lies nearest to that of HSE06's largest. DD-PBE0 has nearly HSE06's share of exact exchange in this host, so their agreement is little test.", "DD-PBE0": {"overlap_of_the_atoms'_spins": 0.99, "shells_with_the_same_sign_of_a": "8 of 8", "same_strongest_shell": true, "mean_change_in_the_largest_principal_value_percent": 2}, "r²SCAN": {"overlap_of_the_atoms'_spins": 0.98, "shells_with_the_same_sign_of_a": "8 of 8", "same_strongest_shell": true, "mean_change_in_the_largest_principal_value_percent": 4}, "PBEsol": {"overlap_of_the_atoms'_spins": 0.91, "shells_with_the_same_sign_of_a": "8 of 8", "same_strongest_shell": true, "mean_change_in_the_largest_principal_value_percent": 8}}, "host_crystal": {"space_group": "P2_1/c", "primitive_cell_Å": ["5.1534 0.0000 -0.0098", "0.0000 5.2249 0.0000", "-0.8617 0.0000 5.2606"], "supercell_matrix": [[-1, -2, -1], [1, -2, 1], [-2, 1, 1]], "nearest_image_Å": 12.5}, "run_times": ["a rough start in PBEsol or PBEsol+U, an HSE06 relaxation, and the couplings in HSE06 and then in the three other methods, in VASP (144 atoms): 8,316 s on 16 vCPUs (AMD EPYC)."]}